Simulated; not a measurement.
{"formula": "BaAg7F12", "space_group": "Im-3", "property": "Bader charges", "method": {"name": "r²SCAN, with Bader's analysis of the density", "program": "our DFT code", "known_error": "In our tests on over 100 crystals, our DFT code's and VASP's mean charges of an element differed by 0.01 e in the median, and by about 0.3 e at most, in perchlorates, where our DFT code's match a calculation with all the electrons."}, "notes": ["Sites are numbered by element in the order of the structure's list, and are given only where an element's atoms differ by 0.05 e or more.", "A Bader charge is not an oxidation state: in a salt it's usually smaller, and in an alloy it also counts how the atoms share the space.", "Our own script averages the atoms' charges, and gives any maximum of the density on a bond between two like atoms of a non-metal or metalloid to those atoms.", "Electrons between the atoms, as in an electride, count as an atom's unless the density has a maximum there.", "The remaining notes are on the crystal's structure and ground state.", "Without a U, r²SCAN can turn an insulating oxide or halide with moments into a metal.", "r²SCAN can give a metal moments that are too large, or that the real one lacks, and can choose the wrong order."], "caution": "The crystal's structure or ground state is in some doubt; see the notes after the results.", "values": {"mean_charges_e": {"Ag": 0.99, "Ba": 1.74, "F": -0.72}, "charges_of_unlike_sites_e": {"Ag1": 0.86, "Ag2": 1.08}, "mean_basin_volumes_Å3": {"Ag": 18.0, "Ba": 22.4, "F": 13.3}}, "structure": {"cell": {"a": 8.509}, "sites": [["Ag", "6b", 0, 0.5, 0.5], ["Ag", "8c", 0.25, 0.25, 0.25], ["Ba", "2a", 0, 0, 0], ["F", "24g", 0, 0.1708, 0.2899]], "relaxed_in": "r²SCAN", "starting_structure": "a calculated one from the Open Quantum Materials Database"}, "ground_state": {"method": "r²SCAN", "program": "our DFT code", "energy_above_hull_meV_per_atom": 22, "magnetic_order": "ferromagnetic"}, "notes_on_the_results": {"notes": ["The remaining notes are on the crystal's structure and ground state.", "The Ag ions lie on a symmetry axis and, by a rough count from the net moment, may have their d level partly filled. Uniform strains that split it led to no clearly lower state, but no run started from a Jahn–Teller distortion that alternates from ion to ion. So r²SCAN could have missed a gap that needs such a distortion, or an order of the orbitals or charges.", "The ground state's Fermi level lies about 0.6 eV below a gap of about 1.2 eV, with 3 holes between them for every 20 atoms."]}, "run_times": {"this_property": ["Our DFT code, r²SCAN single point with Bader charges (20 atoms, 256 k-points, spin-polarised): 24 s on 16 vCPUs (AMD EPYC)."]}}